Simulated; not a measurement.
{"formula": "CeV2O5", "space_group": "Cmcm", "property": "magnetic ground state among collinear orders", "method": {"name": "r²SCAN+U (U = 1 eV on Ce and 1 eV on V)", "program": "dft", "known_error": "On oxides and halides with a U in our tests, it told rightly whether a magnet has a net moment or is an antiferromagnet in 158 of 184, missed measured ordered moments by 0.3 μB on average, and gave an order to 10 of 11 that really have none."}, "notes": ["The moments are spins alone, and a site's is that within a sphere whose radius is about 0.4 of its atom's shortest bond.", "A label such as O1 counts that element's sites, in the structure's order.", "In our tests on oxides, the gap in r²SCAN with a U missed measured ones by 0.5 eV on average, and was about as often too wide as too narrow."], "caution": "Some of these results are doubtful; see the notes after them.", "values": {"magnetic_order": "antiferromagnetic", "kind_of_order_is_decided_in_this_method": false, "net_moment_μB_per_formula_unit": 0.0, "site_moments_μB": {"Ce": [0.9, -0.9], "V": [1.16, -1.16], "O1": [0.1, -0.1]}, "list_of_orders": [{"order": "parallel spins", "energy_meV_per_magnetic_atom": 0}, {"order": "spins opposed in half of the V–V pairs at 2.97 Å, none at 3.06 Å, none at 3.77 Å, all at 4.05 Å, half of the Ce–V pairs at 3.39 Å and all at 3.45 Å", "energy_meV_per_magnetic_atom": 4.2}, {"order": "the ground state's order (spins opposed in half of the V–V pairs at 2.97 Å, none at 3.06 Å, none at 3.77 Å, all at 4.05 Å, half of the Ce–V pairs at 3.39 Å and none at 3.45 Å)", "energy_meV_per_magnetic_atom": 5.9}, {"order": "Ce opposed to V (spins opposed in none of the V–V pairs at 2.97 Å, none at 3.06 Å, none at 3.77 Å, none at 4.05 Å, all of the Ce–V pairs at 3.39 Å and all at 3.45 Å)", "energy_meV_per_magnetic_atom": 6.9}, {"order": "spins opposed in half of the V–V pairs at 2.97 Å, none at 3.06 Å, all at 3.77 Å, all at 4.05 Å, half of the Ce–V pairs at 3.39 Å and half at 3.45 Å", "energy_meV_per_magnetic_atom": 64}]}, "structure": {"cell": {"a": 4.077, "b": 9.523, "c": 9.49}, "sites": [["Ce", "4c", 0, 0.0411, 0.25], ["V", "8f", 0, 0.3478, 0.0509], ["O", "4c", 0, 0.3002, 0.25], ["O", "8f", 0, 0.1623, 0.5318], ["O", "8f", 0, 0.4506, 0.618]], "relaxed_in": "r²SCAN+U (U = 1 eV on Ce and 1 eV on V)", "starting_structure": "a calculated one from the Alexandria database"}, "ground_state": {"method": "r²SCAN+U", "program": "dft", "energy_above_hull_meV_per_atom": 68}, "notes_on_the_results": {"notes": ["By their coarse meshes of k-points, the list's energies can be several meV off.", "The magnetic order is undecided, since the lowest states are too close to rank with confidence. One of them has a net moment of 2.1 μB per formula unit, and the values are for another. V spins are opposed in half of the V–V pairs at 2.93 Å and in none at 3.06 Å. Ce spins are opposed in all of the Ce–Ce pairs at 4.08 Å and in all at 4.81 Å. The pairs of V spins that O bridges at over 140° are V–O–V at 3.78 Å (153°), all parallel; and V–O–V at 4.08 Å (169°), all opposed.", "This is the lowest state found from 19 collinear starts. The list's distances and energies, per Ce or V atom, are from rougher runs with fewer k-points, on the structure relaxed from parallel spins. With the two compared states relaxed and with the full k-points, this state lies 4.3 meV per Ce or V atom below parallel spins. The list leaves out further states, from +6.9 up.", "An order of the f orbitals strains the crystal by up to 0.3% and shifts atoms by up to 0.03 Å, which is averaged out in the structure that is given. Before that averaging, Ce has 11 O (5 at 2.39 to 2.47 and 6 at 2.84 to 3.09 Å).", "The electrons with a U may settle in several states, and this is the lowest that a search found in this cell. The orbitals with a U have less symmetry than the starting structure, and the atoms were free to follow. The moment on Ce is the spin alone, without the orbital moment, which opposes the spin and is usually larger."]}}